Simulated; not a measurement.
{"reaction": "Sn(NiPr2)4 → SnH(NiPr2)3 + iPrN=CMe2", "what": "β-Hydride elimination from NiPr2 in tetrakis(diisopropylamido)tin, in the gas", "ligands": {"NiPr2": "diisopropylamido"}, "about": "Each species is calculated as one uncharged molecule in vacuum, in its lowest form found, whatever its form in a real solid, liquid or vapour. Molecules are chosen to fill series, and some have never been made.", "series": ["β-Hydride elimination from NiPr2 in M(NiPr2)4, in the gas", "β-Hydride elimination from X in SnX4, in the gas", "β-Hydride elimination from NiPr2 in Sn(NiPr2)Z3, in the gas"], "method": {"program": "The DFT code, in Gaussian basis sets, with all electrons and scalar relativity (X2C).", "structures": "Shapes, conformers and spins were searched with the learned potential OrbMol-v2. The lowest few of each spin were then relaxed in PBE0-D3(BJ), which also gave the harmonic vibrations. That used x2c-TZVPPall on C and H, and the energies' basis on other atoms.", "energies": "Single points on those structures, each with a search for lower electronic states, in x2c-TZVPPall (quadruple zeta from K on) with added diffuse functions, and with no counterpoise correction. Open shells are unrestricted, and so is a singlet where that lowers it. Each species has the spin that is lowest in ωB97M-V, which is the main method. ωB97M(2) is a double hybrid.", "thermal_terms": "An ideal gas at 1 bar, of rigid rotors with PBE0-D3(BJ)'s unscaled harmonic vibrations. The entropy of modes under about 100 cm⁻¹ is damped by Grimme's formula. Only one conformer counts, so entropies and free energies of floppy molecules are rough. All the methods share these terms, and the spin–orbit shift.", "charges_and_bond_orders": "Intrinsic charges and spin populations come from the DFT code's own form of intrinsic atomic orbitals, and bond orders are Wiberg–Mayer indices in similar orbitals.", "spin_orbit_coupling": "Its shift is that of self-consistent two-component PBE0, in a triple-zeta basis with spin–orbit core potentials on heavy atoms. A light degenerate radical has its first-order lowering instead, and a free F, Cl or Br atom has its hydride's shift plus that lowering (an atom's from the DFT code's built-in PBE atom)."}, "check_against_measurements": "This kind of step is unchecked, as the check had no such case. On 16 measured enthalpies of reductive elimination (of H2, CH4, SiH4 or a halogen, mostly from groups 13 and 14), ωB97M-V is off by a mean of 11 kJ/mol (3.7%), and passes the marks that were set beforehand.", "check_of_the_search": "Of 139 random reactions that were searched again, with 2.5 times the effort and other random starts, 0 of 263 species and 2 of 32 saddles came out over 4 kJ/mol lower. The largest fall in a barrier was 41 kJ/mol (13%). The reaction enthalpies moved by a mean of 0.1 kJ/mol (0.04%). That leaves out 1 whose repeat hadn't ended.", "products_less_reactants": {"enthalpy_at_298_K_kJ_per_mol": {"ωB97M-V": 29.1, "PBE0-D3(BJ)": 26.9, "r²SCAN-D4": 18.7, "ωB97M(2)": 26.7}, "agreement": "The 4 values agree on its sign. They span 10 kJ/mol, or 36% of ωB97M-V's.", "its_parts_kJ_per_mol": {"ωB97M-V electronic energy": 52.9, "spin–orbit shift": -0.1, "PBE0-D3(BJ) zero-point energy": -28.7, "heating to 298 K": 5.0}, "PBE0-D3(BJ)_entropy_at_298_K_J_per_mol_K": 243, "ωB97M-V_Gibbs_energy_at_1_bar_kJ_per_mol": {"298 K": -43, "500 K": -90, "700 K": -135}, "D3(BJ)_dispersion's_part_of_PBE0's_value_kJ_per_mol": 60.7}, "barrier": {"path": "One step, in the reactant's spin, in which a hydrogen moves from the ligand's β carbon to the centre, through a four-membered ring. No other mechanism was searched, and one may be faster.", "search": "It's the lowest found in 48 tries with the learned potential OrbMol-v2, refined in PBE0-D3(BJ). Only the potential's own saddle, which lies close by, was followed downhill to both sides.", "check_against_measurements": "This reaction counts as unchecked, as the check had too few cases like it. A check on 9 measured activation energies (of β-hydride elimination from alkyls of B, Al and Ga, and of the decay of SiH4, Si2H6 and GeH4) missed its marks, as only 5 gave a saddle in PBE0. With ωB97M-V added for such saddles, 9 of the same cases give one, and ωB97M-V is off by a mean of 10 kJ/mol (6.3%), and most on Si2H6, whose saddle lies under its products. Its changes between like molecules are 83% off, and too few are clear for a verdict.", "from_the_separate_reactants_to_the_saddle_without_tunnelling": {"enthalpy_at_298_K_kJ_per_mol": {"ωB97M-V": 246.5, "PBE0-D3(BJ)": 235.3, "r²SCAN-D4": 217.2, "ωB97M(2)": 244.8}, "agreement": "The 4 values agree on its sign. They span 29 kJ/mol, or 12% of ωB97M-V's.", "its_parts_kJ_per_mol": {"ωB97M-V electronic energy": 264.7, "spin–orbit shift": 0.1, "PBE0-D3(BJ) zero-point energy": -18.1, "heating to 298 K": -0.2}, "PBE0-D3(BJ)_entropy_at_298_K_J_per_mol_K": -2, "ωB97M-V_Gibbs_energy_at_1_bar_kJ_per_mol": {"298 K": 247, "500 K": 247, "700 K": 247}, "D3(BJ)_dispersion's_part_of_PBE0's_value_kJ_per_mol": 0.7}, "saddle_in_PBE0-D3(BJ)": {"imaginary_wavenumber_cm⁻¹": 811, "breaking": [{"bond": "C–H", "length_Å": 1.799, "order": 0.23}, {"bond": "Sn–N", "length_Å": 2.272, "order": 0.43}], "forming": [{"bond": "Sn–H", "length_Å": 1.938, "order": 0.42}], "moving_hydrogen's_intrinsic_charge_e": -0.27, "centre's_intrinsic_charge_e": 1.34, "atoms_Å": "Sn 0.000 0.000 0.000; C 0.898 1.861 3.278; C 1.381 0.624 2.520; C 2.458 -0.123 3.297; N 0.281 -0.208 2.032; C -0.155 -1.318 2.866; C -0.768 -0.873 4.195; C -1.143 -2.227 2.151; H 0.154 2.395 2.685; H 0.442 1.610 4.236; H 1.733 2.541 3.470; H 1.888 1.007 1.631; H 3.291 0.552 3.503; H 2.099 -0.500 4.257; H 2.843 -0.966 2.722; H 0.715 -1.945 3.125; H -1.628 -0.222 4.028; H -1.105 -1.747 4.758; H -0.053 -0.336 4.816; H -1.356 -3.094 2.777; H -0.764 -2.590 1.195; H -2.079 -1.712 1.954; C -0.265 4.040 -0.550; C -0.524 2.716 -1.265; C -0.780 2.948 -2.751; N 0.510 1.725 -0.999; C 1.835 2.096 -1.492; C 2.332 1.244 -2.654; C 2.905 2.213 -0.414; H -1.127 4.705 -0.650; H -0.083 3.873 0.513; H 0.601 4.566 -0.958; H -1.439 2.302 -0.844; H 0.099 3.355 -3.258; H -1.596 3.662 -2.894; H -1.057 2.017 -3.249; H 1.718 3.107 -1.895; H 1.619 1.257 -3.478; H 3.289 1.622 -3.024; H 2.476 0.213 -2.336; H 2.555 2.837 0.410; H 3.178 1.234 -0.019; H 3.808 2.670 -0.828; C -4.010 0.036 1.624; C -2.698 0.723 1.246; C -2.885 2.241 1.331; N -2.061 0.243 0.024; C -2.831 -0.002 -1.186; C -3.589 -1.337 -1.187; C -3.788 1.110 -1.619; H -3.931 -1.050 1.601; H -4.833 0.326 0.969; H -4.289 0.332 2.638; H -1.987 0.485 2.040; H -3.572 2.622 0.575; H -3.286 2.511 2.311; H -1.932 2.757 1.213; H -2.093 -0.067 -1.992; H -4.509 -1.279 -0.606; H -3.866 -1.620 -2.207; H -2.973 -2.129 -0.759; H -3.284 2.070 -1.719; H -4.616 1.230 -0.920; H -4.220 0.857 -2.591; C -0.197 -1.100 -3.602; C -0.470 -2.142 -2.520; C -0.274 -3.562 -3.038; N 0.164 -1.908 -1.222; C 1.455 -2.127 -0.979; C 2.476 -2.412 -2.038; C 1.878 -2.677 0.351; H -0.939 -1.200 -4.397; H -0.264 -0.089 -3.199; H 0.788 -1.204 -4.058; H -1.531 -2.064 -2.291; H -0.969 -3.749 -3.860; H 0.732 -3.740 -3.417; H -0.480 -4.287 -2.249; H 1.845 -0.497 -0.324; H 3.425 -1.976 -1.723; H 2.630 -3.493 -2.110; H 2.216 -2.024 -3.016; H 1.707 -3.761 0.317; H 1.309 -2.267 1.177; H 2.938 -2.496 0.526"}}, "rates": {"method": "Transition-state theory for this one path, with no tunnelling or recrossing. It's capped where the step or its reverse would outrun the collisions of hard spheres 5 Å across. It's the forward rate alone, in the high-pressure limit, so a small molecule at a reactor's pressure can be far slower, and a surface far faster. The rates aren't checked against measurements, and an error of 10 kJ/mol changes one 8-fold at 300 °C. The methods share their entropies, whose error can be tenfold too, and isn't in the spread.", "200 °C": {"log10_of_the_rate_per_s": {"ωB97M-V": -14.3, "PBE0-D3(BJ)": -13.0, "r²SCAN-D4": -11.0, "ωB97M(2)": -14.1}, "spread_across_methods_in_powers_of_ten": 3.2, "in_ωB97M-V": {"set_by": "the saddle", "ΔH_kJ_per_mol": 247, "log10_of_the_prefactor_of_exp(−ΔH/RT)_per_s": 13.0}}, "300 °C": {"log10_of_the_rate_per_s": {"ωB97M-V": -9.4, "PBE0-D3(BJ)": -8.4, "r²SCAN-D4": -6.7, "ωB97M(2)": -9.3}, "spread_across_methods_in_powers_of_ten": 2.7, "in_ωB97M-V": {"set_by": "the saddle", "ΔH_kJ_per_mol": 247, "log10_of_the_prefactor_of_exp(−ΔH/RT)_per_s": 13.1}}, "400 °C": {"log10_of_the_rate_per_s": {"ωB97M-V": -6.0, "PBE0-D3(BJ)": -5.1, "r²SCAN-D4": -3.7, "ωB97M(2)": -5.9}, "spread_across_methods_in_powers_of_ten": 2.3, "in_ωB97M-V": {"set_by": "the saddle", "ΔH_kJ_per_mol": 247, "log10_of_the_prefactor_of_exp(−ΔH/RT)_per_s": 13.2}}}, "species": [{"species": "Sn(NiPr2)4", "name": "tetrakis(diisopropylamido)tin", "formula": "C24H56N4Sn", "spin": "singlet", "starts_relaxed": {"by the learned potential": 104, "by DFT, until clearly higher": 2}, "in_PBE0-D3(BJ)": {"bonds_to_the_centre": [{"ligand": "NiPr2", "count": 2, "distances_Å": {"Sn–N": 2.05}, "bond_order": 0.78, "relaxed_force_constant_N_per_m": 241, "ligand's_intrinsic_charge_e": -0.36}, {"ligand": "NiPr2", "count": 2, "distances_Å": {"Sn–N": 2.038}, "bond_order": 0.79, "relaxed_force_constant_N_per_m": 269, "ligand's_intrinsic_charge_e": -0.35}], "angles_degrees": {"N–Sn–N": [103, 106, 108, 109, 112, 119]}, "centre's_charge_e": {"intrinsic": 1.41, "Bader": 2.17}, "dipole_moment_D": 0.59, "highest_filled_level_eV": -5.71, "orbital_gap_eV": 5.45, "zero_point_energy_kJ_per_mol": 2053.8, "entropy_at_298_K_J_per_mol_K": 936, "strongest_harmonic_infrared_bands_[cm⁻¹,km/mol]": [[1226, 211], [3046, 205], [3054, 198], [3120, 312], [3131, 212]], "atoms_Å": "Sn 0.000 0.000 0.000; C 0.786 2.064 3.397; C 1.388 1.078 2.396; C 2.766 0.600 2.841; N 0.477 0.005 1.994; C 0.425 -1.197 2.821; C 0.141 -0.911 4.294; C -0.646 -2.166 2.343; H -0.207 2.374 3.068; H 0.691 1.652 4.401; H 1.416 2.956 3.465; H 1.555 1.665 1.489; H 3.427 1.457 2.987; H 2.737 0.048 3.781; H 3.221 -0.046 2.087; H 1.391 -1.728 2.778; H -0.782 -0.336 4.397; H 0.015 -1.857 4.826; H 0.942 -0.364 4.787; H -0.511 -3.133 2.833; H -0.606 -2.342 1.270; H -1.643 -1.808 2.598; C 0.575 4.000 0.049; C -0.060 2.904 -0.805; C -0.423 3.453 -2.183; N 0.742 1.688 -0.869; C 2.018 1.807 -1.562; C 2.035 1.069 -2.894; C 3.198 1.409 -0.688; H -0.074 4.878 0.090; H 0.742 3.655 1.069; H 1.535 4.323 -0.361; H -0.996 2.621 -0.318; H 0.461 3.807 -2.719; H -1.107 4.299 -2.090; H -0.904 2.689 -2.793; H 2.150 2.871 -1.787; H 1.219 1.413 -3.531; H 2.978 1.227 -3.423; H 1.905 0.000 -2.732; H 3.281 2.067 0.177; H 3.089 0.387 -0.321; H 4.136 1.458 -1.246; C -3.968 -0.476 1.278; C -2.721 0.395 1.181; C -3.020 1.815 1.672; N -2.014 0.296 -0.092; C -2.658 0.589 -1.369; C -3.504 -0.551 -1.942; C -3.496 1.867 -1.412; H -3.758 -1.497 0.958; H -4.786 -0.088 0.668; H -4.322 -0.505 2.312; H -2.013 0.009 1.915; H -3.840 2.292 1.138; H -3.293 1.779 2.730; H -2.136 2.449 1.581; H -1.836 0.752 -2.076; H -4.425 -0.691 -1.375; H -3.784 -0.324 -2.974; H -2.963 -1.494 -1.941; H -2.962 2.729 -1.017; H -4.426 1.751 -0.854; H -3.766 2.083 -2.448; C -1.047 -3.323 -1.166; C 0.124 -2.557 -1.778; C -0.292 -1.808 -3.034; N 0.804 -1.692 -0.825; C 2.058 -2.199 -0.271; C 3.178 -2.247 -1.309; C 1.952 -3.567 0.403; H -1.557 -3.933 -1.916; H -0.706 -3.982 -0.368; H -1.777 -2.633 -0.736; H 0.857 -3.306 -2.098; H -0.872 -2.449 -3.701; H -0.913 -0.942 -2.795; H 0.580 -1.445 -3.576; H 2.360 -1.490 0.508; H 4.114 -2.573 -0.849; H 2.943 -2.959 -2.105; H 3.343 -1.275 -1.768; H 1.702 -4.346 -0.322; H 1.199 -3.577 1.188; H 2.911 -3.837 0.849"}}, {"species": "SnH(NiPr2)3", "name": "tris(diisopropylamido)hydridotin", "formula": "C18H43N3Sn", "spin": "singlet", "starts_relaxed": {"by the learned potential": 64, "by DFT, until clearly higher": 2}, "in_PBE0-D3(BJ)": {"bonds_to_the_centre": [{"ligand": "H", "count": 1, "distances_Å": {"Sn–H": 1.708}, "bond_order": 0.89, "relaxed_force_constant_N_per_m": 217, "ligand's_intrinsic_charge_e": -0.15}, {"ligand": "NiPr2", "count": 3, "distances_Å": {"Sn–N": 2.024}, "bond_order": 0.8, "relaxed_force_constant_N_per_m": 276, "ligand's_intrinsic_charge_e": -0.35}], "angles_degrees": {"H–Sn–N": [112], "N–Sn–N": [107]}, "centre's_charge_e": {"intrinsic": 1.22, "Bader": 2.0}, "dipole_moment_D": 0.14, "highest_filled_level_eV": -5.48, "orbital_gap_eV": 5.25, "zero_point_energy_kJ_per_mol": 1550.5, "entropy_at_298_K_J_per_mol_K": 792, "strongest_harmonic_infrared_bands_[cm⁻¹,km/mol]": [[601, 262], [1235, 344], [3044, 257], [3116, 268], [3133, 213]], "atoms_Å": "Sn 0.000 0.000 0.000; H -1.050 -1.347 -0.029; C 0.078 -1.015 3.323; C 1.320 -1.210 2.464; C 1.369 -2.635 1.913; N 1.414 -0.185 1.437; C 2.700 0.467 1.246; C 3.835 -0.486 0.882; C 3.086 1.334 2.443; H 0.086 -0.032 3.793; H 0.013 -1.777 4.103; H -0.831 -1.090 2.718; H 2.188 -1.087 3.121; H 2.254 -2.786 1.297; H 0.490 -2.838 1.295; H 1.379 -3.371 2.721; H 2.580 1.142 0.392; H 3.579 -1.060 -0.009; H 4.041 -1.186 1.695; H 4.756 0.067 0.685; H 4.004 1.890 2.238; H 3.265 0.728 3.334; H 2.293 2.045 2.675; C 2.859 1.622 -2.542; C 1.379 1.570 -2.169; C 0.522 2.181 -3.274; N 0.965 0.235 -1.764; C 0.950 -0.806 -2.779; C 1.609 -2.080 -2.271; C -0.445 -1.109 -3.325; H 3.065 1.034 -3.440; H 3.170 2.649 -2.748; H 3.475 1.226 -1.734; H 1.250 2.211 -1.291; H -0.527 2.197 -2.978; H 0.837 3.205 -3.486; H 0.609 1.613 -4.204; H 1.555 -0.445 -3.619; H 1.610 -2.860 -3.036; H 2.639 -1.886 -1.968; H 1.074 -2.477 -1.403; H -0.927 -0.204 -3.694; H -1.080 -1.533 -2.542; H -0.402 -1.836 -4.141; C -3.142 0.889 1.349; C -2.453 1.777 0.313; C -2.961 1.452 -1.085; N -1.002 1.720 0.370; C -0.307 2.813 1.033; C -0.699 3.006 2.495; C -0.435 4.124 0.263; H -2.939 -0.166 1.147; H -2.787 1.113 2.355; H -4.227 1.025 1.327; H -2.744 2.811 0.528; H -4.051 1.506 -1.134; H -2.542 2.144 -1.816; H -2.672 0.438 -1.379; H 0.756 2.547 1.033; H -0.549 2.083 3.056; H -1.747 3.299 2.589; H -0.097 3.793 2.956; H -1.467 4.481 0.250; H 0.174 4.906 0.724; H -0.112 3.996 -0.772"}}, {"species": "iPrN=CMe2", "name": "N-isopropyl-2-propanimine", "formula": "C6H13N", "smiles": "CC(C)=NC(C)C", "spin": "singlet"}], "run_times": ["search over shapes, conformers and spins, with the learned potential OrbMol-v2, 3 runs (20 to 85 atoms): 51 to 2,171 s each on 4 vCPUs (AMD EPYC, Intel Xeon).", "PBE0-D3(BJ) relaxations and vibrations, in the DFT code (85 atoms): 108 s on one H200.", "single points in four functionals, with PBE0's charges and bond orders, in the DFT code, 2 runs (85 atoms): 72 to 80 s each on one H200.", "PBE0-D3(BJ) relaxations and vibrations, in the DFT code (65 atoms): 1,459 s on 32 vCPUs (AMD EPYC).", "single points in four functionals, with PBE0's charges and bond orders, in the DFT code (65 atoms): 738 s on 32 vCPUs (AMD EPYC).", "PBE0-D3(BJ) relaxations and vibrations, in the DFT code (20 atoms): 37 s on 8 vCPUs (AMD EPYC).", "single points in four functionals, with PBE0's charges and bond orders, in the DFT code (20 atoms): 65 s on 8 vCPUs (AMD EPYC).", "PBE0 single points without and with spin–orbit coupling, in the DFT code, 3 runs (65 to 85 atoms): 54 to 86 s each on 32 vCPUs (AMD EPYC).", "PBE0 single points without and with spin–orbit coupling, in the DFT code (20 atoms): 14 s on 4 vCPUs (AMD EPYC).", "search for the saddle point, with the learned potential OrbMol-v2 (85 atoms): 10,063 s on 4 vCPUs (AMD EPYC).", "PBE0-D3(BJ) saddle search and vibrations, in the DFT code (85 atoms): 75 s on one H200."]}